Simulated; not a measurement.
{"formula": "LiAgCu2Cl4", "space_group": "I-42m", "property": "spin–orbit splittings at the band edges", "method": {"name": "r²SCAN with spin–orbit coupling", "program": "dft", "known_error": "In our tests on 11 semiconductors with no atom heavier than tellurium, r²SCAN's split-off energies were typically 5% under the measured ones (in Carrier and Wei, arXiv:cond-mat/0403409), while its gaps are usually too narrow, and its spin splittings have had only one test against measurement (Sakano et al., arXiv:1205.3005)."}, "notes": ["The bands, and so the gap, were made self-consistent with spin–orbit coupling, with no atom moved.", "The remaining notes are on the crystal's structure and ground state.", "r²SCAN binds monovalent Cu in halides too weakly against divalent Cu and the metal, by 0.3 to 0.5 eV for each Cu atom in our tests against measurement. So it makes the real CuCl, CuBr and CuI unstable, and halides with less Cu too stable.", "r²SCAN puts Cu's and Ag's filled d levels too high, so such a compound's gap is typically 1 to 2 eV too narrow, and can close."], "structure": {"cell": {"a": 5.551, "c": 10.974}, "sites": [["Li", "2a", 0, 0, 0], ["Ag", "2b", 0, 0, 0.5], ["Cu", "4d", 0, 0.5, 0.25], ["Cl", "8i", 0.232, 0.232, 0.1361]], "relaxed_in": "r²SCAN", "starting_structure": "a calculated one from the Alexandria database"}, "values": {"r²SCAN_gap_without_the_coupling_eV": 1.4, "r²SCAN_gap_with_the_coupling_eV": 1.33, "valence_top_at": "Γ", "conduction_bottom_at": "Γ", "valence_split_off_energy_eV": 0.1, "valence_spin_splitting_meV": 0, "valence_spin_splitting_coefficient_α_eV_Å": "under 0.05", "conduction_spin_splitting_meV": 0, "conduction_spin_splitting_coefficient_α_eV_Å": "under 0.05"}, "ground_state": {"method": "r²SCAN", "program": "dft", "energy_above_hull_meV_per_atom": 45, "magnetic_order": "none"}, "notes_on_the_results": {"notes": ["Without the coupling, the valence edge at Γ has three levels within 11 meV. With it, the second pair of levels there lies 97 meV lower than the first, and the third 104 meV lower. That fits one threefold level which the crystal field has split, with a split-off energy of 100 meV, though the levels' orbitals weren't examined. The coupling has the reverse of its sign in p orbitals, so papers often give this energy a minus sign.", "Without the coupling, the conduction edge isn't a threefold level that lies clear of the other bands, so it gets no split-off energy.", "Spins at the valence edge: the band's two branches lie within 1 meV of each other. Near Γ they have no splitting that is linear in k, or one with a coefficient under 0.05 eV Å. The fit gives about 0.015, which is too small to be resolved here.", "Spins at the conduction edge: the band's two branches lie within 1 meV of each other. Near Γ they have no splitting that is linear in k, or one with a coefficient under 0.05 eV Å. The fit gives about 0.010, which is too small to be resolved here."]}, "run_times": {"this_property": ["r²SCAN+SOC single point with band energies (8 atoms, 75 k-points, with a search for the band edges over many further k-points): 36 s on 16 vCPUs (Intel Xeon)."]}}